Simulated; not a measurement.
{"formula": "Re2O5(SO4)2", "space_group": "Pbcm", "property": "Bader charges", "method": {"name": "r²SCAN+rVV10, with Bader's analysis of the density", "program": "our DFT code", "known_error": "In our tests on over 100 crystals, our DFT code's and VASP's mean charges of an element differed by 0.01 e in the median, and by about 0.3 e at most, in perchlorates, where our DFT code's match a calculation with all the electrons."}, "notes": ["Sites are numbered by element in the order of the structure's list, and are given only where an element's atoms differ by 0.05 e or more.", "A Bader charge is not an oxidation state: in a salt it's usually smaller, and in an alloy it also counts how the atoms share the space.", "Our own script averages the atoms' charges, and gives any maximum of the density on a bond between two like atoms of a non-metal or metalloid to those atoms.", "The values leave out spin–orbit coupling.", "The remaining notes are on the crystal's structure and ground state.", "The gap in r²SCAN+rVV10 is typically 20 to 30% too narrow, by our tests.", "With spin–orbit coupling a gap in r²SCAN+rVV10 is usually too narrow, so it needn't be nearer the real one than the gap without."], "caution": "The crystal's structure or ground state is in some doubt; see the notes after the results.", "structure": {"cell": {"a": 7.062, "b": 7.145, "c": 16.888}, "sites": [["Re", "8e", 0.233, 0.1577, 0.1021], ["S", "4c", 0.643, 0.25, 0], ["S", "4d", 0.2627, 0.872, 0.25], ["O", "4c", 0.1916, 0.25, 0], ["O", "4d", 0.0608, 0.8775, 0.25], ["O", "4d", 0.3647, 0.7016, 0.25], ["O", "8e", 0.0049, 0.1151, 0.1239], ["O", "8e", 0.2322, 0.6094, 0.5361], ["O", "8e", 0.2755, 0.1421, 0.6503], ["O", "8e", 0.3397, 0.5075, 0.6792], ["O", "8e", 0.4763, 0.6569, 0.0605]], "relaxed_in": "r²SCAN+rVV10", "starting_structure": "a measured one from the Crystallography Open Database"}, "values": {"mean_charges_e": {"Re": 3.05, "S": 4.06, "O": -1.09}, "charges_of_unlike_sites_e": {"S1": 4.13, "S2": 3.99, "O1": -1.01, "O2": -1.32, "O3": -1.32, "O4": -0.66, "O5": -1.38, "O6": -0.64, "O7": -1.22, "O8": -1.37}, "mean_basin_volumes_Å3": {"Re": 9.4, "S": 3.6, "O": 14.4}}, "ground_state": {"method": "r²SCAN+rVV10", "program": "our DFT code", "energy_above_hull_meV_per_atom": 0, "magnetic_order": "none"}, "notes_on_the_results": {"notes": ["The remaining notes are on the crystal's structure and ground state.", "The ground state's band edges weren't searched for again with spin–orbit coupling, so its gap with that may be too wide."]}, "run_times": {"this_property": ["Our DFT code, r²SCAN+rVV10 single point with Bader charges (68 atoms, 60 k-points): 96 s on 16 vCPUs (Intel Xeon)."]}}